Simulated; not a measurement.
{"material": "amorphous SiO₂/largely crystalline HfO₂ with an oxide layer of 50% Mo and 50% Ta", "family": "dipole layers between amorphous silica and largely crystalline hafnia", "design": {"dopant": "Mo", "codopant": "Ta", "share": 50}, "added_cations_1e14_per_cm2": {"Mo": 3.63, "Ta": 3.63}, "method": "Learned potentials made this structure. NEP89 quenched the two films, and PET-MAD relaxed them, and then, with every mass set to 25 u, melted the middle of the stack at 5000 K, held it at 3200 K for 4.5 ps, cooled it to 1400 K in 9 ps and then to 100 K, and relaxed it. r²SCAN at 500 eV (PAW, Γ point, dipole correction) then relaxed it for up to 12 steps, towards 0.12 eV/Å. Atoms tagged 0 stayed where the potentials put them, and those tagged 2 moved as one body. The undoped stacks' and crystalline oxides' values were calculated beforehand in the DFT code, with the same PAW files. A threshold shift is the vacuum step of a blank, which is the same stack with a layer of HfO₂, less this stack's.", "check_against_measurements": "This method missed its check: for six elements, differences between mean shifts were 0.32 V off, where 0.25 was allowed and predicting no change gives 0.44. That supports a large change's direction, and not its size. The other quantities are unchecked. No measured shift was compared for Mo.", "limits": "There is no silicon channel, gate metal or fixed charge, and the layer was put at the interface by hand. The potentials have no explicit long-range electrostatics. PET-MAD's energies favour large dipoles more than r²SCAN's do, so it probably exaggerates differences between layers. The slab's free faces can set its gap. The melt's height is fixed by an assumed volume for each oxide, which the added thickness mostly repeats.", "note": "This is one small glass. Its step scatters from glass to glass by 0.6 to 1.2 V, depending on the layer, so only the mean of many is a prediction. A state's shares are as the DFT code divides it among the atoms, and another division would give other shares.", "zero_of_the_shifts": "The blank only adds HfO₂ to HfO₂, which should shift nothing, yet its vacuum step lies 0.26 ± 0.05 V from that of the stack with no layer, for an unknown cause. So the zero of these shifts is unsure by about that much, and those from the blank were mostly more negative than the measured ones.", "threshold_shift_of_all_cells_V": {"mean": -0.344, "standard_error": 0.074, "cells": 125, "mean_from_the_stack_with_no_layer": -0.078}, "r2SCAN": {"vacuum_step_hafnia_less_silica_eV": -2.107, "slab_gap_eV": 2.515, "highest_filled_state_shares": {"O": 0.96, "Si": 0.02, "Hf": 0.01, "Ta": 0.0, "Mo": 0.0}, "lowest_empty_state_shares": {"O": 0.37, "Si": 0.0, "Hf": 0.04, "Ta": 0.01, "Mo": 0.59}, "threshold_shift_V": 0.679, "largest_force_left_eV_per_angstrom": 0.114, "dopants": {"Mo": {"effective_coordination_number": 4.14, "oxygen_bond_angstrom": 1.804, "share_of_its_oxygens_on_Si": 0.06, "share_of_its_oxygens_on_Hf": 0.78}, "Ta": {"effective_coordination_number": 5.1, "oxygen_bond_angstrom": 1.936, "share_of_its_oxygens_on_Si": 0.24, "share_of_its_oxygens_on_Hf": 0.62}}, "Si_O_Si_bridges": 44, "oxygens_on_one_Si": 8, "O_O_bonds": 0}, "structure_from_the_learned_potentials": {"cell_angstrom": [10.5, 10.5, 30.0], "elements": "O Si Si Si O O O Si O O O Si Si O Si O Si Si Si O Si O O Si O O O Si Si O O O O O Si O O Si O O Si O O O O Si O O Si O O O O Si O Si O O O Si Si O O Si O O O O O O O O O O O O O O O Hf O O O Hf O O O Hf O O Hf O Hf O O O O Hf O O O Hf O O Hf O O Hf Hf Hf O O O Hf O Hf O O O O O Hf Hf Hf Hf O O O Hf Hf O O Hf O O O Hf Hf Hf O Hf O O O O O O O O Ta O O O O O O Ta O O Ta O O Mo Mo Mo Mo O O O O O Ta O O", "tags": "001111000001101110010001101001100011101001111100110101001111100011011110122121111112121212212111211222211221211221212212121221111222122211212221111111111111111111111111111111", "positions_angstrom": [[3.377, 3.662, 5.726], [4.443, 4.417, 6.71], [7.138, 6.537, 8.896], [4.241, 1.785, 11.813], [8.606, 6.832, 14.34], [0.802, 3.241, 16.21], [4.053, 10.207, 8.175], [3.452, 9.07, 7.172], [10.32, 10.194, 5.54], [0.429, 7.787, 6.823], [9.6, 4.135, 7.038], [2.58, 8.638, 13.143], [4.67, 0.669, 9.3], [0.727, 4.237, 5.083], [3.66, 5.605, 13.174], [3.538, 1.784, 8.985], [0.466, 7.999, 11.223], [1.226, 7.245, 8.172], [0.24, 4.218, 8.156], [3.172, 7.141, 13.248], [5.361, 7.169, 6.655], [0.87, 9.965, 7.995], [9.397, 2.346, 5.049], [7.988, 8.455, 10.955], [0.445, 1.373, 9.947], [4.699, 8.564, 6.268], [8.451, 1.936, 10.658], [9.644, 3.925, 5.451], [10.428, 0.563, 8.67], [1.729, 8.873, 11.766], [8.929, 10.481, 9.039], [4.219, 6.012, 6.588], [7.773, 5.666, 7.682], [6.551, 6.678, 5.663], [1.882, 3.45, 11.753], [4.962, 5.702, 12.192], [9.987, 3.783, 9.501], [0.819, 9.331, 6.495], [4.668, 3.08, 10.842], [2.749, 7.837, 8.01], [1.814, 3.294, 5.929], [8.125, 7.657, 9.529], [2.648, 2.066, 12.124], [3.622, 9.781, 13.435], [7.454, 5.105, 12.714], [6.483, 5.966, 11.728], [6.019, 4.172, 6.318], [0.948, 5.666, 8.268], [7.712, 0.634, 9.918], [6.304, 0.974, 9.119], [9.992, 1.498, 7.417], [9.517, 8.72, 11.455], [1.41, 1.772, 5.519], [3.641, 3.266, 9.564], [2.364, 9.515, 6.044], [7.235, 5.285, 6.173], [7.014, 7.519, 11.87], [2.251, 3.824, 10.187], [0.69, 7.709, 9.657], [9.97, 2.56, 10.56], [7.739, 5.442, 14.28], [4.112, 3.984, 8.235], [5.928, 7.349, 8.182], [10.37, 1.303, 5.835], [6.645, 5.599, 10.142], [8.846, 1.914, 16.258], [1.483, 3.366, 7.527], [7.303, 9.92, 10.916], [4.482, 0.43, 10.902], [0.267, 3.141, 11.861], [0.354, 6.794, 12.342], [8.346, 4.826, 5.056], [1.403, 8.582, 14.359], [3.417, 5.345, 23.133], [10.416, 0.094, 23.13], [9.007, 7.948, 18.921], [6.916, 7.873, 22.943], [3.484, 1.631, 19.178], [8.666, 1.543, 21.312], [8.523, 5.753, 19.379], [3.416, 6.81, 19.301], [5.099, 9.341, 21.156], [5.143, 6.771, 21.282], [10.417, 3.871, 24.519], [1.62, 1.411, 21.16], [8.665, 2.578, 24.89], [4.004, 4.475, 20.134], [1.666, 1.208, 23.413], [3.544, 1.973, 15.783], [5.166, 7.83, 24.899], [3.417, 3.87, 24.516], [8.757, 4.273, 14.871], [5.168, 1.207, 23.413], [8.779, 9.343, 21.167], [1.74, 6.721, 21.316], [1.631, 4.122, 21.407], [3.415, 2.619, 22.93], [2.43, 2.523, 17.282], [5.185, 1.789, 21.115], [1.67, 5.018, 24.95], [3.416, 0.092, 23.127], [8.666, 6.463, 23.43], [1.666, 2.577, 24.884], [6.647, 4.622, 19.776], [6.917, 1.315, 16.965], [8.667, 10.274, 24.947], [10.417, 5.347, 23.137], [10.405, 8.034, 20.742], [10.416, 9.127, 24.526], [1.738, 0.087, 19.32], [3.469, 4.274, 17.34], [5.167, 2.576, 24.885], [10.409, 2.623, 22.932], [1.929, 5.379, 19.76], [5.167, 5.017, 24.948], [3.374, 8.159, 20.883], [10.408, 7.874, 22.944], [8.664, 7.831, 24.905], [1.636, 9.156, 21.002], [6.915, 2.621, 22.93], [3.284, 9.661, 16.078], [8.666, 1.211, 23.416], [6.973, 8.366, 20.956], [5.169, 6.459, 23.427], [6.918, 3.87, 24.518], [6.442, 5.486, 15.169], [6.93, 10.206, 20.008], [8.916, 4.085, 20.661], [4.448, 0.585, 14.733], [3.417, 9.126, 24.522], [6.919, 5.346, 23.135], [1.668, 10.273, 24.944], [0.049, 2.898, 20.797], [5.166, 10.273, 24.945], [1.664, 7.831, 24.897], [8.668, 5.019, 24.951], [7.168, 2.925, 20.768], [3.185, 2.811, 20.827], [6.917, 9.125, 24.524], [5.484, 0.281, 17.919], [1.667, 6.46, 23.427], [6.918, 0.093, 23.13], [3.414, 7.871, 22.942], [8.618, 6.77, 21.245], [8.408, 10.438, 17.908], [8.401, 6.185, 17.209], [6.057, 3.106, 16.593], [7.285, 1.947, 19.095], [6.744, 7.118, 19.374], [4.985, 4.605, 16.212], [5.407, 5.909, 17.552], [3.988, 4.942, 14.607], [2.67, 7.033, 16.418], [7.299, 8.559, 16.491], [6.274, 0.448, 15.369], [3.549, 9.638, 19.383], [10.497, 7.076, 14.215], [10.259, 8.2, 16.08], [5.01, 1.722, 13.194], [5.051, 0.303, 19.692], [0.082, 6.125, 19.488], [1.525, 8.726, 18.145], [8.795, 0.306, 19.612], [9.57, 3.5, 16.322], [1.971, 8.56, 16.43], [8.717, 7.91, 17.114], [1.458, 0.821, 17.558], [1.508, 3.425, 19.153], [9.994, 1.677, 19.267], [0.616, 5.666, 14.986], [9.2, 4.074, 17.924], [5.194, 5.901, 19.42], [2.438, 4.703, 12.592], [10.362, 9.82, 19.571]]}, "structure_after_r2SCAN": {"cell_angstrom": [10.5, 10.5, 30.0], "elements": "O Si Si Si O O O Si O O O Si Si O Si O Si Si Si O Si O O Si O O O Si Si O O O O O Si O O Si O O Si O O O O Si O O Si O O O O Si O Si O O O Si Si O O Si O O O O O O O O O O O O O O O Hf O O O Hf O O O Hf O O Hf O Hf O O O O Hf O O O Hf O O Hf O O Hf Hf Hf O O O Hf O Hf O O O O O Hf Hf Hf Hf O O O Hf Hf O O Hf O O O Hf Hf Hf O Hf O O O O O O O O Ta O O O O O O Ta O O Ta O O Mo Mo Mo Mo O O O O O Ta O O", "tags": "001111000001101110010001101001100011101001111100110101001111100011011110122121111112121212212111211222211221211221212212121221111222122211212221111111111111111111111111111111", "positions_angstrom": [[3.377, 3.662, 5.726], [4.443, 4.417, 6.71], [7.143, 6.544, 8.879], [4.274, 1.739, 11.806], [8.722, 6.762, 14.201], [1.139, 3.084, 15.901], [4.053, 10.207, 8.175], [3.452, 9.07, 7.172], [10.32, 10.194, 5.54], [0.429, 7.787, 6.823], [9.6, 4.135, 7.038], [2.664, 8.571, 13.141], [4.691, 0.648, 9.297], [0.727, 4.237, 5.083], [3.721, 5.53, 13.152], [3.573, 1.775, 8.984], [0.514, 7.938, 11.26], [1.226, 7.245, 8.172], [0.24, 4.218, 8.156], [3.24, 7.067, 13.259], [5.361, 7.169, 6.655], [0.87, 9.965, 7.995], [9.397, 2.346, 5.049], [8.015, 8.416, 10.974], [0.462, 1.372, 9.942], [4.699, 8.564, 6.268], [8.479, 1.915, 10.682], [9.644, 3.925, 5.451], [10.428, 0.563, 8.67], [1.779, 8.822, 11.791], [8.945, 10.465, 9.057], [4.219, 6.012, 6.588], [7.773, 5.666, 7.682], [6.551, 6.678, 5.663], [1.916, 3.407, 11.759], [4.987, 5.635, 12.139], [10.003, 3.778, 9.513], [0.819, 9.331, 6.495], [4.698, 3.04, 10.846], [2.749, 7.837, 8.01], [1.814, 3.294, 5.929], [8.133, 7.652, 9.531], [2.69, 2.032, 12.143], [3.74, 9.689, 13.418], [7.512, 5.047, 12.583], [6.496, 5.927, 11.668], [6.019, 4.172, 6.318], [0.948, 5.666, 8.268], [7.74, 0.611, 9.948], [6.33, 0.931, 9.15], [9.992, 1.498, 7.417], [9.545, 8.609, 11.505], [1.41, 1.772, 5.519], [3.674, 3.252, 9.565], [2.364, 9.515, 6.044], [7.235, 5.285, 6.173], [7.003, 7.482, 11.854], [2.286, 3.799, 10.204], [0.717, 7.68, 9.686], [9.99, 2.55, 10.565], [7.848, 5.359, 14.137], [4.112, 3.984, 8.235], [5.928, 7.349, 8.182], [10.37, 1.303, 5.835], [6.636, 5.581, 10.089], [9.136, 2.068, 16.208], [1.483, 3.366, 7.527], [7.368, 9.9, 10.968], [4.483, 0.389, 10.891], [0.302, 3.11, 11.868], [0.458, 6.738, 12.41], [8.346, 4.826, 5.056], [1.511, 8.521, 14.378], [3.724, 5.344, 23.005], [10.723, 0.093, 23.002], [9.228, 7.947, 18.931], [7.222, 7.871, 22.815], [3.751, 1.562, 19.085], [8.982, 1.547, 21.182], [8.841, 5.771, 19.25], [3.71, 6.776, 19.169], [5.41, 9.318, 21.029], [5.422, 6.732, 21.174], [10.724, 3.87, 24.391], [1.916, 1.394, 21.048], [8.972, 2.576, 24.762], [4.304, 4.441, 20.012], [1.973, 1.207, 23.285], [3.862, 1.829, 15.761], [5.472, 7.829, 24.77], [3.724, 3.868, 24.388], [8.828, 4.17, 14.676], [5.475, 1.206, 23.285], [9.091, 9.38, 21.08], [2.062, 6.694, 21.18], [1.928, 4.103, 21.261], [3.722, 2.617, 22.801], [2.638, 2.449, 17.131], [5.502, 1.777, 20.968], [1.977, 5.016, 24.822], [3.723, 0.09, 22.999], [8.973, 6.462, 23.302], [1.972, 2.576, 24.755], [6.971, 4.616, 19.637], [7.26, 1.335, 16.818], [8.974, 10.273, 24.819], [10.724, 5.346, 23.009], [10.718, 8.017, 20.613], [10.722, 9.126, 24.397], [2.052, 0.052, 19.236], [3.663, 4.21, 17.26], [5.473, 2.575, 24.757], [10.716, 2.621, 22.804], [2.225, 5.346, 19.602], [5.474, 5.015, 24.82], [3.683, 8.118, 20.746], [10.714, 7.873, 22.816], [8.97, 7.83, 24.777], [1.956, 9.141, 20.895], [7.222, 2.619, 22.802], [3.57, 9.47, 16.055], [8.973, 1.209, 23.287], [7.298, 8.364, 20.831], [5.475, 6.458, 23.298], [7.225, 3.868, 24.39], [6.558, 5.463, 15.041], [7.243, 10.22, 19.912], [9.238, 4.068, 20.474], [4.716, 0.442, 14.686], [3.723, 9.124, 24.394], [7.225, 5.344, 23.007], [1.974, 10.271, 24.816], [0.349, 2.87, 20.657], [5.472, 10.271, 24.816], [1.97, 7.83, 24.769], [8.975, 5.017, 24.823], [7.489, 2.909, 20.611], [3.486, 2.794, 20.705], [7.223, 9.124, 24.396], [5.819, 0.302, 17.815], [1.973, 6.459, 23.299], [7.224, 0.091, 23.002], [3.721, 7.869, 22.813], [8.9, 6.764, 21.139], [8.698, 10.307, 17.774], [8.492, 6.317, 17.196], [6.305, 3.086, 16.524], [7.667, 1.932, 18.95], [6.967, 7.149, 19.249], [5.181, 4.533, 16.12], [5.616, 5.848, 17.436], [4.098, 4.843, 14.56], [2.697, 6.907, 16.331], [7.388, 8.567, 16.361], [6.585, 0.453, 15.248], [3.857, 9.574, 19.232], [10.582, 6.975, 14.28], [10.336, 8.156, 16.03], [5.093, 1.644, 13.16], [5.335, 0.272, 19.562], [0.388, 6.143, 19.379], [1.753, 8.626, 18.124], [9.098, 0.271, 19.501], [9.957, 3.622, 16.053], [2.161, 8.5, 16.396], [8.8, 8.051, 17.1], [1.746, 0.696, 17.438], [1.793, 3.37, 19.032], [10.285, 1.644, 19.128], [0.49, 5.488, 15.139], [9.715, 4.293, 17.636], [5.492, 5.875, 19.302], [2.459, 4.655, 12.618], [10.663, 9.812, 19.478]]}, "run_times": ["melt and quench of 2 cells with the learned potential PET-MAD, 64 runs (174 atoms): 3,138 to 5,772 s each on 4 vCPUs (AMD EPYC, Intel Xeon).", "r²SCAN relaxation, 128 runs (174 atoms): 139 to 947 s each on 16 vCPUs (AMD EPYC, Intel Xeon).", "HSE06 single point, 4 runs (174 atoms): 534 to 1,585 s each on 16 vCPUs (AMD EPYC, Intel Xeon)."]}